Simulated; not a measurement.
{"formula": "CuGaTeS", "space_group": "I2_12_12_1", "property": "dielectric response", "method": {"name": "r²SCAN perturbation theory, at 0 K", "program": "dft", "known_error": "In our tests against measurements, in r²SCAN, electronic permittivities over 5, in transition metals' compounds, were typically 16% too high (12 crystals), and static ones under 20 in those compounds were 13% off (10, mostly measured at room temperature)."}, "notes": ["In our tests on crystals that have gaps under 1.5 eV and no Pb or Bi, the electronic permittivity was up to 40% off.", "Our six compounds of Cu had electronic permittivities 15 to 38% too high.", "The indices and the reflectance, at normal incidence, hold well below the gap and above the vibrations, and the polarisability is by Clausius and Mossotti's relation. A single permittivity is a mean over directions, and the single index and the reflectance follow from the mean electronic permittivity. The principal indices are listed lowest first, and the birefringence is their spread.", "Tensors have x along a and y in the plane of a and b, and a Born tensor is that of the atom at its site's listed position, with a row for each direction of the field.", "The listed frequencies are harmonic, at Γ and transverse, with each degenerate set given once. Stability away from Γ wasn't calculated.", "The static permittivity is for a cell that keeps its shape, so it leaves out any part from a piezoelectric strain.", "The values leave out spin–orbit coupling.", "The remaining notes are on the crystal's structure and ground state.", "r²SCAN puts Cu's and Ag's filled d levels too high, so such a compound's gap is typically 0.6 to 1.1 eV too narrow, and can close."], "caution": "Some of these results are doubtful; see the notes after them.", "values": {"static_permittivity": 12.3, "electronic_permittivity": 9.77, "ionic_permittivity": 2.53, "refractive_index": 3.13, "principal_refractive_indices": [3.113, 3.116, 3.149], "birefringence": 0.036, "reflectance_below_the_gap": 0.266, "electronic_polarisability_Å3_per_formula_unit": 16.2, "static_permittivity_tensor": [[12.6, 0, 0], [0, 11.8, 0], [0, 0, 12.5]], "electronic_permittivity_tensor": [[9.91, 0, 0], [0, 9.69, 0], [0, 0, 9.71]], "born_charges_e": [{"site": "Cu", "mean": 0.79, "tensor": [[0.82, 0.14, 0], [-0.15, 0.71, 0], [0, 0, 0.84]]}, {"site": "Ga", "mean": 2.71, "tensor": [[2.68, 0.27, 0], [-0.21, 2.58, 0], [0, 0, 2.85]]}, {"site": "Te", "mean": -1.36, "tensor": [[-1.02, 0, 0], [0, -1.38, -0.8], [0, -0.53, -1.69]]}, {"site": "S", "mean": -2.13, "tensor": [[-2.48, 0, -0.73], [0, -1.91, 0], [-0.89, 0, -2.0]]}], "infrared_active_frequencies_cm-1": [60, 70, 82, 86, 103, 142, 152, 163, 163, 190, 220, 228, 244, 259, 286, 296, 302], "permittivity_that_each_adds": [0.02, 0.01, 0.07, 0.0, 0.0, 0.03, 0.0, 0.05, 0.12, 0.27, 0.27, 0.19, 0.31, 0.09, 0.35, 0.34, 0.39], "other_optical_frequencies_cm-1": [89, 154, 203, 289], "highest_polar_longitudinal_frequency_cm-1": 321}, "structure": {"cell": {"a": 5.652, "b": 5.713, "c": 11.261}, "sites": [["Cu", "4c", 0, 0.25, 0.0992], ["Ga", "4c", 0, 0.25, 0.6142], ["Te", "4a", 0.2303, 0, 0.25], ["S", "4b", 0.25, 0.5079, 0]], "relaxed_in": "r²SCAN", "starting_structure": "a calculated one from the Open Quantum Materials Database"}, "ground_state": {"method": "r²SCAN", "program": "dft", "energy_above_hull_meV_per_atom": 66, "magnetic_order": "none"}, "notes_on_the_results": {"notes": ["The k-mesh may be coarse for the vibrations. It wasn't refined further, since a small error in their forces would change the static permittivity by under 4%.", "The least direct gap is only 0.68 eV in r²SCAN, whose gaps are usually too narrow, so the electronic permittivity and the figures that grow with it may be too large. In our tests r²SCAN's ε∞ was 7% above measurement in GaAs, but 29% in Cu₂O, whose band edge has d states.", "Of the 2.53 that the ions add to the mean permittivity, 0.39 comes from the vibration at 302 cm⁻¹ (kinetic energy 87% S and 12% Ga), 0.35 from that at 286 cm⁻¹ (70% S and 28% Ga) and 0.34 from that at 296 cm⁻¹ (83% S and 17% Ga). The lowest vibration that adds 0.1 or more is at 163 cm⁻¹ (60% Te and 39% Cu), and adds 0.12. The polar vibrations' mean frequency, weighted by what each adds and taken over inverse squares, is 214 cm⁻¹. That leaves out those under 82 cm⁻¹, which together add only 0.03.", "The lowest optical vibration's kinetic energy is 55% Cu, 24% Te and 13% Ga, and the highest one's 87% S and 12% Ga."]}, "run_times": {"this_property": ["r²SCAN DFPT Γ-point phonons, permittivity and Born charges with their ground state (8 atoms, 200 k-points, further k-points of its own for the field's response): 83 s on 16 vCPUs (AMD EPYC)."]}}